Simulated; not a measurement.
{"formula": "Co5Al", "space_group": "Cmmm", "property": "optical response and colour of a metal", "method": {"name": "r²SCAN", "program": "dft", "known_error": "In our tests on 21 metals, its reflectance near 633 nm missed the measured one by 4 percentage points in the median, but by 19 to 28 in copper, TiN and AuAl₂, and in an earlier test by 38 in VN."}, "notes": ["The spectrum is that of independent particles, without local fields or spin–orbit coupling. The free electrons' damping isn't calculated, but taken as 0.1 eV. The transitions between bands are smeared by 0.1 eV, and their lifetimes, which would smooth peaks and dips, are left out.", "A reflectance is a flat surface's at normal incidence, and the colour is that of its mirror reflection in daylight. They and ε are means over polarisations. The film is free-standing and has that mean ε, and the sunlight is AM1.5G. The sphere is far smaller than the wavelength, and a value for a range is a mean over photon energy.", "These are the figures of the magnetic order that is given, and can change much with that order. The plasma energy and colour can be far off if the moments are false.", "The lowest plasmon is taken as the first energy at which ε₁ rises through zero with an ε₂ under 2, or under 5 if that zero is sharp. The strongest peak of energy loss can lie far higher. Over 8 eV ε₁ often grazes zero, so the plasmon can be many eV wide, and another zero could have counted. Its energy hasn't been tested against measurement.", "The remaining notes are on the crystal's structure and ground state.", "r²SCAN puts the magnetic metals Cr, Fe and Co too low in energy beside many of their compounds, so one that has been made can seem unstable, most of all where that element is among its competing phases.", "r²SCAN can give a metal moments that are too large, or that the real one lacks, and can choose the wrong order."], "structure": {"cell": {"a": 3.573, "b": 10.508, "c": 3.594}, "sites": [["Co", "2a", 0, 0, 0], ["Co", "4i", 0, 0.3298, 0], ["Co", "4j", 0, 0.1721, 0.5], ["Al", "2c", 0.5, 0, 0.5]], "relaxed_in": "r²SCAN", "starting_structure": "a calculated one from the Alexandria database"}, "values": {"unscreened_plasma_energy_of_free_electrons_eV": 5.78, "least_unscreened_plasma_energy_over_polarisations_eV": 5.29, "polarisation_of_plasmon_and_onset": "along c", "lowest_plasmon_eV": 13.84, "interband_onset_eV": null, "reflectance_percent": {"450 nm": 56, "550 nm": 59, "633 nm": 62, "650 nm": 62}, "permittivity_at_633_nm": {"ε1": -7.4, "ε2": 20}, "interband_ε2": {"0.5 eV": 71, "0.75 eV": 48, "1 eV": 35, "1.25 eV": 27, "1.5 eV": 25, "2 eV": 19, "3 eV": 13, "5 eV": 5.4}, "plasmonic_quality_−ε1/ε2_at_633_nm": 0.36, "colour_CIELAB": {"L*": 81, "a*": 1, "b*": 4, "C*": 4}, "sunlight_absorbed_by_an_opaque_piece_percent": 34, "daylight_through_a_10_nm_film_percent": 24, "width_of_hyperbolic_range_eV": 0.0, "absorption_of_a_small_sphere_in_water_um2_per_um3": {"400 to 700 nm": 16, "700 to 1350 nm": 4.6}, "mean_interband_ε2_from_800_to_2500_nm": 39}, "ground_state": {"method": "r²SCAN", "program": "dft", "energy_above_hull_meV_per_atom": 73, "magnetic_order": "ferromagnetic"}, "notes_on_the_results": {"notes": ["The DFT code found the electrons' ground state again for the spectrum, with its own PAW datasets, at the structure that an earlier build had relaxed. The spectrum's ε₁ includes, at each photon energy, the part from the empty bands above those that are summed, and from the atoms' cores where their datasets allow that.", "The free electrons' plasma energy is 5.78 eV (5.6 along a, 5.3 along b and 6.4 along c). The plasmon is given for light polarised along c, where the crystal conducts best. That polarisation's ε₁ first rises through zero at 5.26 eV, but with an ε₂ of 5.5 that is too damped to count as a plasmon. The lowest zero that is sharp, or has little loss, is the plasmon at 13.84 eV.", "Up to 8 eV, the mean ε₂ of the transitions between bands has a local peak of 6.6 at 6.5 eV. For light polarised along c, the ε₂ of the transitions between bands is already over 1 at 0.3 eV, the lowest energy that is looked at, so no onset is given. A clear window, in which it stays under 1 just above the plasmon, is looked for only where the plasmon lies under 5 eV.", "At 633 nm, depending on the polarisation, it reflects 61% along a, 66% along b and 58% along c, a contrast of 7 points by the unrounded values.", "The absorption of a small sphere of it in water has no strong, clear peak between 0.5 and 5 eV, but rises to 83 μm² per μm³ by 5 eV. The sphere's plasmon needs ε₁ near −3.5 and a small ε₂.", "From 5.27 eV to 6.26 eV, ε₁ is negative for one polarisation and positive for another. But to count as hyperbolic it has to be larger in size than ε₂ in both, and no such range is 0.05 eV wide. Within that stretch it comes nearest at 6.16 eV, where ε is 0.42 + 6.5i along a, −0.37 + 6.0i along b and 0.12 + 6.6i along c.", "ε₁ only grazes zero at the plasmon of 13.84 eV, so a small change in ε₁ would remove that crossing. At energies just above the plasmon it stays under 0.03, and it turns negative again at 14.25 eV. Its widest positive stretch after that is from 18.25 eV to the spectrum's end, at 24.00 eV."]}, "run_times": {"this_property": ["r²SCAN single point with independent-particle optics (6 atoms, 1,344 k-points, 49 empty bands, k·p interpolation between 672 of the k-points, spin-polarised): 58 s on 16 vCPUs (Intel Xeon)."]}}